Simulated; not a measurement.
{"what": "the Si 2p and O 1s XPS lines at a defect", "defect": "a vacancy of O", "place": "5.4 Å into the amorphous SiO₂ from interface 2, the C face, (000-1), of 4H-SiC under nitrided SiO₂", "stack": "nitrided SiO₂ on the polar faces of 4H-SiC", "series": ["XPS lines: the O vacancy in a stack of nitrided SiO₂ on the polar faces of 4H-SiC, by its depth at interface 2, the C face, (000-1), of 4H-SiC under nitrided SiO₂"], "model": "The clean cell has 283 atoms and is 11.1 × 11.1 Å in the plane. It repeats 15 Å of 4H-SiC and 12 Å of amorphous SiO₂, with no vacuum. In the plane the 4H-SiC has r²SCAN's lattice constant (a = 3.078 Å). The film is one small, fully bonded network of about 2.3 g/cm³, which stands in for the glass. It has five N atoms near interface 1, but its band edges and permittivity are taken as the pure oxide's. Interface 1 has six Si–O and five Si–N bonds to the film, with one C adatom on three Si. Interface 2 has three C–Si and three C–O bonds to the film, with eight threefold N atoms in place of C. The cell is one of 48 networks that were annealed by switching bonds under a model of springs, with three H atoms on chosen sorts of site. The learned potential PET-MAD relaxed the lowest, and r²SCAN chose among eight for a low energy, a clean gap, a small field in the channel and a usual density. The cell was aged until 47 anneals and pushes with PET-MAD proposed nothing that r²SCAN put 0.01 eV lower. r²SCAN then relaxed its atoms and its period. A real interface has many local structures, and this is only one.", "method": "XPS binding energies by ΔSCF in VASP 6.6.1, with plane waves to 420 eV and PAW potentials, in the screened hybrid HSE06, the meta-GGA r²SCAN and the GGA PBEsol, each self-consistent. A binding energy is the total energy with one core electron taken from one atom, less the ground state's, with the atoms held. The valence electrons relax about the hole. The hole is spherical and has no spin, and the other core electrons are frozen, so there are no multiplets, spin–orbit splittings, satellites or widths. The structures were relaxed beforehand in our DFT code's HSE06. The runs have the one k-point (¼, ¼, ¼). The electron leaves the cell, and the hole's periodic images are removed by this study's own solution of Komsa and Pasquarello's model, with the layers' calculated optical permittivities. That leaves a lone hole at its nearest interface, with the thick layer on each side going on for ever, and with any layer of under 8.5 Å between them as it is. No layer has free carriers. The defect has the lowest form that a search found near its site, from starts that were built by rule or proposed by learned potentials. It's named as it was built, and its bonds show what it became. Only a few of the added and near atoms have a hole. Most near ones were picked for a bond to an added atom or for the largest change of their potential in our DFT code, so they aren't typical. Each charge has the spin that a search for lower electronic states found in our DFT code, and keeps it with the hole. Of the charges that stayed at the defect, those given are up to three that HSE06 has lowest as the Fermi level crosses the gap of 4H-SiC, with the one at its top, and the neutral one of a bare O vacancy. None under −4 was tried, and those over +4 only for some impurities and added protons. The defect's own images are removed by that model too, with static permittivities, and its cell is lined up with the clean stack at the far atoms. The PAW files are C, H, N, O and Si_GW. VASP's warning from BRMIX comes once, as a charged cell's run starts from neutral atoms' densities, and is harmless there. Where mixing didn't settle, a run went on by direct minimisation, and any error from FEXCP is that first try's.", "known_errors": "Against measurements, this study's HSE06 values (r²SCAN's at metals) were off on average by 0.32 eV (28.4%) in 55 shifts of atoms at interfaces or defects (with the right sign in 50 of the 51 of 0.3 eV or more), 0.33 eV (12.1%) in 16 shifts between layers (with the right sign in 16 of the 16 of 0.3 eV or more) and 0.42 eV (42% of a typical shift of 1 eV) in 38 lines counted from another element's or from a metal's Fermi level. Our marks are 25% with nine right signs in ten for each of the first two groups, and 0.5 eV for the third. By those, the first misses. Without GeO₂'s values, whose miss led us to change Ge's PAW file, the first group was 0.29 eV (26.6%) off, and the first misses. 49 more measured values have no calculated one. A measured peak's assignment to a bonding is itself often inferred, and some were measured on another shell, as Ga's and Ge's 3d. Of the shifts in the first two groups, Si's 36 were 0.20 eV (10.8%) off; O's 12 were 0.50 eV (32.1%) off. As a test of the frozen core, HSE06's shifts between gas molecules were set against all-electron ΔSCF in PySCF: Si 2p was, on average over 5 shifts, 0.26 eV (12%) too large; O 1s was, on average over 15 shifts, 0.02 eV (1%) off. In r²SCAN, a cell of twice the area moved six shifts in three clean stacks by up to 0.04 eV (4% of a shift of 1 eV), and a 4 × 4 mesh of k-points by up to 0.01. A shift between two layers includes this model's interface dipole. Its error can only be judged from the band offsets, which have the functional's own error too. Over this study's defects the size checks average 0.02, 0.03 and 0.07 eV at charges 0, ±1 and ±2 (about 9, 3 and 6% of the initial-state changes), though far-reaching forms have none. At ±3 and ±4, where few have one, the correction for the defect's images averages 0.4 eV (25%). No higher charge has one, so those are the least sure. ", "notes": ["With the defect in charge +1, the carrier's largest share is on C8, to which the missing atom wasn't bonded.", "An unpaired electron splits the lines of the atoms that it lies on, and the values are of the mean."], "conventions": "A shift is positive where the binding energy is higher, and counts from a layer's mean line in the clean stack: Si 2p from that of the 4H-SiC and O 1s from that of the amorphous SiO₂. A mean line is that of the layer's regular inner atoms, with their mean initial state and the mean screening of up to three of them. A shift's initial-state part is that of the core's Kohn–Sham level in the ground state, and its final-state part is the rest, which comes from how the hole is screened. Each binding energy is calculated as a difference from the same line in a gas, and put on an absolute scale by the measured Si 2p at 107.3 eV in SiH₄ (as given in Ozaki, arXiv:1607.05544, 2016) and O 1s at 539.9 eV in H₂O (as given in Huang, J. Chem. Theory Comput., 20, 7990, 2024). A shift uses no measured value. The valence edge of 4H-SiC is its bulk's, at the layer's middle in the clean stack, in each functional's own bands, and a crystal's includes spin–orbit coupling. Its distance from this cell's last filled level is our DFT code's, with r²SCAN's for PBEsol. A measurement from the Fermi level is higher by that level's height over the edge. An IAO charge is an atom's charge in our DFT code's intrinsic atomic orbitals, in HSE06, without the hole. Atoms keep their numbers in the clean stack. A depth counts from the plane that divides two layers, which an interface's own atoms can lie on either side of. Interface 1 is the Si face, (0001), of 4H-SiC under nitrided SiO₂. Interface 2 is the C face, (000-1), of 4H-SiC under nitrided SiO₂. Added atoms follow the last. A change is an atom's binding energy with the defect, less its own in the clean stack. Places in Å count from the defect's centre, with z across the layers. In the model of the images the defect is three Gaussian charges of either sign, at that centre and 4 Å above and below it, which add up to its own and are fitted to the far atoms' levels. A size check is what a cell of twice the area, relaxed again, would add to a line's initial-state part, going by the potential at that atom in our DFT code's HSE06. The values don't include it.", "mean_lines_of_the_clean_stack": [{"line": "Si 2p", "layer": "4H-SiC", "inner_atoms": 60, "of_which_a_hole_counts_in_the_mean": 1, "shift_eV": "the zero", "Si 2p binding energy from the valence edge of 4H-SiC, eV": {"HSE06": 99.23, "r²SCAN": 99.57, "PBEsol": 99.78}, "standard_deviation_of_their_initial_state_shifts_in_PBEsol_eV": 0.13, "slope_of_the_layer's_initial_state_shifts_along_z_in_PBEsol_eV_per_nm": -0.12, "part of the line that is screening by the other layers, in the continuum model, eV": 0.04}, {"line": "Si 2p", "layer": "amorphous SiO₂", "inner_atoms": 17, "of_which_a_hole_counts_in_the_mean": 3, "shift_eV": {"HSE06": 2.66, "r²SCAN": 2.72, "PBEsol": 2.51}, "Si 2p binding energy from the valence edge of 4H-SiC, eV": {"HSE06": 101.89, "r²SCAN": 102.29, "PBEsol": 102.29}, "standard_deviation_of_their_initial_state_shifts_in_PBEsol_eV": 0.18, "slope_of_the_layer's_initial_state_shifts_along_z_in_PBEsol_eV_per_nm": -0.11, "part of the line that is screening by the other layers, in the continuum model, eV": -0.16}, {"line": "O 1s", "layer": "amorphous SiO₂", "inner_atoms": 40, "of_which_a_hole_counts_in_the_mean": 3, "shift_eV": "the zero", "O 1s binding energy from the valence edge of 4H-SiC, eV": {"HSE06": 530.86, "r²SCAN": 531.33, "PBEsol": 531.56}, "standard_deviation_of_their_initial_state_shifts_in_PBEsol_eV": 0.13, "slope_of_the_layer's_initial_state_shifts_along_z_in_PBEsol_eV_per_nm": -0.11, "part of the line that is screening by the other layers, in the continuum model, eV": -0.16}], "the_same_atoms_in_the_clean_stack": [{"atom": "Si218", "place": "5.3 Å into the amorphous SiO₂ from interface 1", "bonds_angstrom": {"O235": 1.625, "O231": 1.641, "O246": 1.647, "O234": 1.658}, "iao_charge": 1.84, "Si 2p shift, eV": {"HSE06": 3.03, "r²SCAN": 3.08, "PBEsol": 2.85}, "parts_of_PBEsol's_shift_eV": {"initial_state": 1.4, "final_state": 1.45}}, {"atom": "Si197", "place": "3.8 Å into the amorphous SiO₂ from interface 2", "bonds_angstrom": {"O224": 1.603, "O277": 1.611, "O235": 1.611, "O281": 1.612}, "iao_charge": 1.85, "Si 2p shift, eV": {"HSE06": 2.53, "r²SCAN": 2.59, "PBEsol": 2.39}, "parts_of_PBEsol's_shift_eV": {"initial_state": 0.87, "final_state": 1.52}}, {"atom": "O278", "place": "3.0 Å into the amorphous SiO₂ from interface 1", "bonds_angstrom": {"Si205": 1.631, "Si211": 1.632}, "bond_angles_degrees": [121], "iao_charge": -0.94, "O 1s shift, eV": {"HSE06": -0.78, "r²SCAN": -0.78, "PBEsol": -0.77}, "parts_of_PBEsol's_shift_eV": {"initial_state": -0.28, "final_state": -0.49}}], "with_the_defect": [{"charge": "+1", "net_spin_moment_mu_B": 1, "hirshfeld_spins_in_dft's_HSE06": {"C8": 0.61}, "Fermi levels at which our DFT code's HSE06 has it lowest of the charges that stayed at the defect, in eV over the valence edge of 4H-SiC where that layer comes nearest, in a gap of 3.13 eV": [0.0, 1.39], "place": "5.4 Å into the amorphous SiO₂ from interface 2", "new_bonds_angstrom": {"Si197–O275": 1.66, "Si218–O278": 1.75}, "broken_bonds_angstrom": {"C8–O275": 2.76}, "atoms_with_a_hole": [{"atom": "Si218", "which": "2.5 Å from the defect's centre", "place": "4.6 Å into the amorphous SiO₂ from interface 1", "bonds_angstrom": {"O246": 1.606, "O231": 1.609, "O234": 1.653, "O278": 1.753}, "iao_charge": 1.85, "Si 2p shift, eV": {"HSE06": 4.54, "r²SCAN": 4.55, "PBEsol": 4.2}, "parts_of_PBEsol's_shift_eV": {"initial_state": 2.92, "final_state": 1.28}, "change_eV": {"HSE06": 1.51, "r²SCAN": 1.47, "PBEsol": 1.35}, "parts_of_PBEsol's_change_eV": {"initial_state": 1.52, "final_state": -0.17}, "size_check_eV": 0.05}, {"atom": "Si197", "which": "2.4 Å from the defect's centre", "place": "3.1 Å into the amorphous SiO₂ from interface 2", "bonds_angstrom": {"O277": 1.592, "O224": 1.601, "O281": 1.646, "O275": 1.656}, "iao_charge": 1.8, "Si 2p shift, eV": {"HSE06": 2.73, "r²SCAN": 2.77, "PBEsol": 2.53}, "parts_of_PBEsol's_shift_eV": {"initial_state": 1.1, "final_state": 1.43}, "change_eV": {"HSE06": 0.2, "r²SCAN": 0.18, "PBEsol": 0.14}, "parts_of_PBEsol's_change_eV": {"initial_state": 0.23, "final_state": -0.09}, "size_check_eV": 0.02}, {"atom": "O278", "which": "4.2 Å from the defect's centre", "place": "3.1 Å into the amorphous SiO₂ from interface 1", "bonds_angstrom": {"Si218": 1.753, "Si205": 1.755, "Si211": 1.758}, "bond_angles_degrees": [90, 114, 156], "iao_charge": -0.87, "O 1s shift, eV": {"HSE06": 2.02, "r²SCAN": 1.99, "PBEsol": 1.89}, "parts_of_PBEsol's_shift_eV": {"initial_state": 2.46, "final_state": -0.57}, "change_eV": {"HSE06": 2.81, "r²SCAN": 2.77, "PBEsol": 2.66}, "parts_of_PBEsol's_change_eV": {"initial_state": 2.74, "final_state": -0.08}, "size_check_eV": 0.07}], "near_atoms_angstrom": {"O224": [0.7, -1.18, 1.96], "Si197": [0.22, 0.29, 2.36], "O281": [1.06, 1.46, 1.57], "Si218": [-0.82, 1.04, -2.09], "O246": [-2.09, 0.52, -1.26], "O231": [0.2, 2.08, -1.4], "O277": [-1.36, 0.44, 2.44], "O234": [-0.1, -0.14, -2.99], "Si215": [-3.48, -0.17, -0.62], "Si198": [1.97, -1.99, 2.56], "O244": [-3.71, 0.46, 0.83], "O240": [-3.36, -1.79, -0.54], "Si219": [1.73, 1.91, 3.03], "Si190": [1.28, 3.15, -2.07], "O275": [0.88, 0.74, 3.82], "O228": [2.76, -2.59, 1.3], "O278": [-1.24, 1.78, -3.62]}, "PBEsol's initial-state changes of the near atoms' lines, with no hole, eV": {"O224 1s": 0.69, "Si197 2p": 0.23, "O281 1s": 0.19, "Si218 2p": 1.52, "O246 1s": 1.5, "O231 1s": 1.38, "O277 1s": 0.53, "O234 1s": 1.19, "Si215 2p": 0.91, "Si198 2p": 0.45, "O244 1s": 0.63, "O240 1s": 0.63, "Si219 2p": 0.31, "Si190 2p": 0.98, "O275 1s": -0.47, "O228 1s": 0.37, "O278 1s": 2.74}}, {"charge": "0", "net_spin_moment_mu_B": 0, "Fermi levels at which our DFT code's HSE06 has it lowest of the charges that stayed at the defect, in eV over the valence edge of 4H-SiC where that layer comes nearest, in a gap of 3.13 eV": [1.4, 3.13], "place": "5.4 Å into the amorphous SiO₂ from interface 2", "new_bonds_angstrom": {"Si197–Si218": 2.56}, "atoms_with_a_hole": [{"atom": "Si218", "which": "1.4 Å from the defect's centre", "place": "5.6 Å into the amorphous SiO₂ from interface 1", "bonds_angstrom": {"O231": 1.651, "O246": 1.657, "O234": 1.693, "Si197": 2.559}, "iao_charge": 1.41, "Si 2p shift, eV": {"HSE06": 2.55, "r²SCAN": 2.52, "PBEsol": 2.38}, "parts_of_PBEsol's_shift_eV": {"initial_state": 1.48, "final_state": 0.9}, "change_eV": {"HSE06": -0.49, "r²SCAN": -0.56, "PBEsol": -0.47}, "parts_of_PBEsol's_change_eV": {"initial_state": 0.08, "final_state": -0.55}, "size_check_eV": 0.0}, {"atom": "Si197", "which": "1.4 Å from the defect's centre", "place": "4.1 Å into the amorphous SiO₂ from interface 2", "bonds_angstrom": {"O224": 1.627, "O281": 1.63, "O277": 1.637, "Si218": 2.559}, "iao_charge": 1.4, "Si 2p shift, eV": {"HSE06": 1.97, "r²SCAN": 1.98, "PBEsol": 1.87}, "parts_of_PBEsol's_shift_eV": {"initial_state": 0.95, "final_state": 0.92}, "change_eV": {"HSE06": -0.56, "r²SCAN": -0.61, "PBEsol": -0.52}, "parts_of_PBEsol's_change_eV": {"initial_state": 0.08, "final_state": -0.6}, "size_check_eV": -0.01}, {"atom": "O278", "which": "4.3 Å from the defect's centre", "place": "3.1 Å into the amorphous SiO₂ from interface 1", "bonds_angstrom": {"Si211": 1.63, "Si205": 1.632}, "bond_angles_degrees": [122], "iao_charge": -0.94, "O 1s shift, eV": {"HSE06": -0.84, "r²SCAN": -0.84, "PBEsol": -0.83}, "parts_of_PBEsol's_shift_eV": {"initial_state": -0.32, "final_state": -0.51}, "change_eV": {"HSE06": -0.06, "r²SCAN": -0.06, "PBEsol": -0.06}, "parts_of_PBEsol's_change_eV": {"initial_state": -0.04, "final_state": -0.02}, "size_check_eV": 0.0}], "near_atoms_angstrom": {"Si197": [0.04, 0.24, 1.35], "Si218": [-0.43, 0.72, -1.12], "O224": [0.68, -1.21, 1.68], "O246": [-2.07, 0.5, -1.1], "O231": [0.33, 2.19, -1.18], "O234": [0.0, 0.04, -2.61], "O281": [1.08, 1.31, 2.0], "O277": [-1.29, 0.42, 2.28], "Si215": [-3.46, -0.19, -0.59], "Si198": [1.9, -1.93, 2.46], "O240": [-3.33, -1.81, -0.5], "O244": [-3.78, 0.41, 0.86], "Si190": [1.33, 3.2, -1.98], "O228": [2.82, -2.6, 1.34], "Si211": [-0.54, 0.61, -4.08], "Si219": [1.74, 1.87, 3.36], "Si196": [-2.15, 0.37, 3.66], "O278": [-1.14, 2.05, -3.61]}, "PBEsol's initial-state changes of the near atoms' lines, with no hole, eV": {"Si197 2p": 0.08, "Si218 2p": 0.08, "O224 1s": 0.12, "O246 1s": 0.12, "O231 1s": 0.13, "O234 1s": -0.03, "O281 1s": -0.01, "O277 1s": 0.04, "Si215 2p": 0.01, "Si198 2p": 0.08, "O240 1s": 0.02, "O244 1s": -0.04, "Si190 2p": 0.06, "O228 1s": -0.07, "Si211 2p": 0.1, "Si219 2p": 0.02, "Si196 2p": 0.07}}], "agreement_of_the_functionals_on_the_changes": {"margin": 0.1, "all methods": {"on_each_atom's_sign": {"agree": 5, "disagree": 0, "too_close_to_tell": 1}, "on_each_pair's_order": {"agree": 14, "disagree": 0, "too_close_to_tell": 1}}, "r²SCAN against HSE06": {"on_each_atom's_sign": {"agree": 5, "disagree": 0, "too_close_to_tell": 1}, "on_each_pair's_order": {"agree": 14, "disagree": 0, "too_close_to_tell": 1}, "mean_difference": -0.0367, "mean_absolute_difference_as_percent_of_the_mean_size": 3.9, "mean_absolute_difference_in_changes_between_atoms_as_percent_of_their_mean_size": 1.9}, "PBEsol against HSE06": {"on_each_atom's_sign": {"agree": 5, "disagree": 0, "too_close_to_tell": 1}, "on_each_pair's_order": {"agree": 14, "disagree": 0, "too_close_to_tell": 1}, "mean_difference": -0.0517, "mean_absolute_difference_as_percent_of_the_mean_size": 7.6, "mean_absolute_difference_in_changes_between_atoms_as_percent_of_their_mean_size": 6.8}}, "median minutes for one hole on 32 CPUs, with each functional starting from the last one's orbitals": {"PBEsol": 3.3, "r²SCAN": 4.0, "HSE06": 20.3}, "run_times": ["single points of the ground state in VASP, in PBEsol, then r²SCAN, then HSE06, 3 runs (282 to 283 atoms): 2,148 to 3,534 s each on 32 vCPUs (AMD EPYC).", "single points with a core hole in VASP, in PBEsol, then r²SCAN, then HSE06, 16 runs (282 to 283 atoms): 1,193 to 3,472 s each on 32 vCPUs (AMD EPYC, Intel Xeon)."]}